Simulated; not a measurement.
{"formula": "ErMn2Ge2", "space_group": "I4/mmm", "property": "magnetic ground state among collinear orders", "method": {"name": "r²SCAN", "program": "our DFT code", "known_error": "On metals of V to Ni other than oxides and halides in our tests, it told rightly whether a magnet has a net moment or is an antiferromagnet in 82 of 96, made strong magnets' net moments 14% too large on average, and gave moments to 13 of 22 that have no magnetic order. Its competing phases and elements may have used one too. Put on one zero, their energies agreed within 0.13 meV per atom in nine of ten, but about one magnetic run in fifty ended in another state."}, "notes": ["The moments are spins alone, and a site's is that within a sphere whose radius is about 0.4 of its atom's shortest bond.", "Er is calculated as trivalent, with its 4f electrons held in the core, so their moment and levels are left out. Its PAW file is pslibrary's, regenerated with an added f projector that was set by agreement with VASP.", "r²SCAN can give a metal moments that are too large, or that the real one lacks, and can choose the wrong order.", "r²SCAN's large moments on Mn made several metals' volumes over 5% too large in our tests."], "caution": "Some of these results are doubtful; see the notes after them.", "values": {"magnetic_order_without_4f_moments": "antiferromagnetic", "kind_of_order_is_decided_in_this_method": true, "net_moment_without_4f_moments_μB_per_formula_unit": 0.0, "site_moments_without_4f_moments_μB": {"Mn": [3.48, -3.48]}, "list_of_orders": [{"order": "the ground state's order (spins opposed in all of the Mn–Mn pairs at 2.86 Å and half at 5.42 Å)", "energy_meV_per_magnetic_atom": -53}, {"order": "spins opposed in all of the Mn–Mn pairs at 2.86 Å and all at 5.42 Å", "energy_meV_per_magnetic_atom": -49}, {"order": "spins opposed in all of the Mn–Mn pairs at 2.86 Å and none at 5.42 Å", "energy_meV_per_magnetic_atom": -28}, {"order": "parallel spins", "energy_meV_per_magnetic_atom": 0}]}, "structure": {"cell": {"a": 4.044, "c": 10.847}, "sites": [["Er", "2a", 0, 0, 0], ["Mn", "4d", 0, 0.5, 0.25], ["Ge", "4e", 0, 0, 0.3851]], "relaxed_in": "r²SCAN", "starting_structure": "a calculated one from the Materials Project"}, "ground_state": {"method": "r²SCAN", "program": "our DFT code", "energy_above_hull_meV_per_atom": 0}, "repeats": [{"of": "relaxation and ground state", "report": ["VASP relaxed ErMn₂Ge₂ again in r²SCAN, from our DFT code's structure but with its own starting spins, with VASP's own PAW files and energies of the elements. Our DFT code's values are in brackets.", "It has space group I4/mmm, with a = 4.045 Å (4.044 Å), c = 10.861 Å (10.847 Å), and no atom shifted by more than 0.001 Å within the cell.", "Formation energy: −0.565 eV per atom (−0.564).", "Volume: 17.77 Å³ per atom (17.74).", "Gap: 0.00 eV (0.00).", "Net moment: 0.00 μB per formula unit (0.00).", "Largest site moment: 3.49 μB (3.48).", "Magnetism: antiferromagnetic, with no net moment. Spins are opposed in all of the Mn–Mn pairs at 2.86 Å and in none at 4.04 Å. The moments within atomic spheres, whose radii are about 0.4 of each atom's shortest bond and so grow with it, are Mn ±3.49 μB. Er's 4f moment is left out, since its 4f electrons are held in the core.", "This is the lowest state found from nine collinear starts. On the structure relaxed from parallel spins, rougher runs with fewer k-points give the states these energies in meV per Mn, by the share of Mn–Mn pairs that are opposed: this order (all at 2.86 Å and half at 5.44 Å), −43; all at 2.86 Å and all at 5.44 Å, −42; half at 2.86 Å and half at 5.44 Å, −29; all at 2.86 Å and none at 5.44 Å, −16.5; parallel, 0. With each relaxed and with the full k-points, this state lies 50 meV per Mn below parallel spins. The list leaves out further states, from −0.5 up.", "This order shifts atoms by up to 0.03 Å, which is averaged out in the structure above.", "VASP holds the 4f electrons of Er in the core too. The f projector that our DFT code uses there was set by agreement with VASP, so this repeat isn't wholly independent."], "run_times": {"this_calculation": ["VASP, r²SCAN single point, 9 runs (spin-polarised): from 58 s (5 atoms, 75 k-points, light settings) to 10 min (5 atoms, 512 k-points) on 4 vCPUs, summing to 48 min.", "VASP, r²SCAN single point, 7 runs (spin-polarised): from 3.4 min (10 atoms, 200 k-points, light settings) to 32 min (20 atoms, 128 k-points) on 16 vCPUs, summing to 75 min.", "The learned potential PET-OMat, finite-difference Hessian to precondition DFT's relaxation, 6 runs: from 7 s (5 atoms) to 10 s (10 atoms) on 4 vCPUs (Intel Xeon), summing to 47 s.", "VASP, r²SCAN relaxation, 6 runs (spin-polarised): from 3.5 min (5 atoms, 243 k-points, 3 steps) to 34 min (20 atoms, 64 k-points, 4 steps) on 16 vCPUs, summing to 86 min.", "VASP, r²SCAN single point with band energies (20 atoms, 128 k-points, bands at 57 k-points, spin-polarised): 60 min on 16 vCPUs (AMD EPYC).", "Together these used 62 vCPU-hours."]}}], "notes_on_the_results": {"notes": ["By their coarse meshes of k-points, the list's energies can be several meV off.", "Spins are opposed in all of the Mn–Mn pairs at 2.86 Å and in none at 4.04 Å.", "This is the lowest state found from 24 collinear starts. The list's distances and energies, per Mn, are from rougher runs with fewer k-points, on one structure close to the final one. With the two compared states relaxed and with the full k-points, this state lies 50 meV per Mn below parallel spins. The list leaves out further states, from +12.4 up.", "In its magnetic order, a distortion shifts atoms by up to 0.03 Å, which is averaged out in the structure that is given."]}}